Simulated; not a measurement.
{"subject": "a clean grain boundary", "material": "Ru (hcp)", "boundary": "Σ19 (32-50)[0001] symmetric tilt boundary", "method": "Plane-wave PAW DFT in our DFT code, at 0 K, without vibrations or spin–orbit coupling. The cell is a periodic bicrystal of 98 atoms, with two equivalent boundaries about 13 Å apart. r²SCAN relaxed its atoms (to 0.01 eV/Å, from a shaken start in place of the program's test for saddles) and its third vector, with the other two held at r²SCAN's bulk lattice. The boundary's energy is the bicrystal's excess over the perfect crystal, on the same k-points in the plane. The work of separation is the energy to part one boundary into two faces in the same repeat, so it has no plastic work and no larger reconstruction. The faces are as the cut leaves them, and may keep part of the boundary. r²SCAN relaxed the faces on a coarser mesh, and their energy is on the bicrystal's. The values in PBEsol and RPBE are single points on r²SCAN's structures, scaled evenly to each method's own bulk volume. The bicrystal's mesh has 72 k-points, a Gaussian smearing of 0.15 eV is extrapolated to none, and the smooth cutoff's middle is 450 eV in r²SCAN, 450 eV in PBEsol and 450 eV in RPBE. The search for lower electronic states was on for these energies.", "search": "Potentials only proposed the structures. 4,110 trials, many with annealing, varied the grains' slide and the boundary's number of atoms, in repeats of up to 2 coincidence cells. Most ran on the learned potential NEP89, and the learned potential PET-MAD ranked the best. The first two searches, which were independent, ended on the same energy. r²SCAN relaxed 5 candidates, and this is the lowest that ended soundly, or the simplest within 0.003 J/m² plus 0.7% of it. The cut is the weakest that the potential found among 86 flat and wavy ones, with the two weakest compared in r²SCAN.", "lab_check": "This sort missed its lab check, of clean boundaries in metals. The median of three of our higher-energy boundaries stood for a polycrystal. The energies were measured hot, and ours are at 0 K. Works of separation are unchecked.", "our_tests": "These are of samples from all our crystals. Of 62 boundaries searched again, about three times as long and from other seeds, 4 fell by 3 to 5% in energy and no other by over 1%. In 30, grains 1.7 times as thick changed the energy by 1.3% on average (at most 6.5%), and the excess volume by 0.03 Å (10% of its mean). Relaxing 13 again, with no symmetry and the program's own tolerances and test for saddles, left 12 within 0.5%, while one grain of the other transformed. On six, VASP's r²SCAN was within 3% of our DFT code's in the work of separation, and in the energy within 4%, or 0.003 J/m² for a twin of 0.02.", "doubts": ["Some of these results are doubtful; see the notes after them."], "geometry": {"relation": "The upper grain is the lower one turned by 180° about the boundary's normal.", "disorientation_deg": 13.2, "lower_grain's_directions": {"x": "[0001]", "y": "[7-810]"}, "r²SCAN_lattice_constants_A": [2.704, 2.704, 4.262], "in_series": ["symmetric tilt about [0001], at 13.2° (the tilt angle, which is 0° on (11-20))", "twins by 180° about the boundary's normal"]}, "boundary_energy_J_m2": {"r²SCAN": 1.664, "PBEsol": 1.75, "RPBE": 1.511}, "work_of_separation_J_m2": {"r²SCAN": 5.46, "PBEsol": 6.07, "RPBE": 4.75}, "agreement": "The methods agree on the sign of the boundary's energy, and span 14% of r²SCAN's value. The methods agree on the sign of the work of separation, and span 24% of r²SCAN's value.", "r²SCAN_plain_faces": {"about": "r²SCAN relaxed the perfect crystal's slab, 14 Å thick or more and in its smallest repeat, at the flat cut on this plane that the potential found weakest. Where the grains' planes differ, it's the mean of their two slabs. The work to those faces is the work of that cleaving less the boundary's energy.", "work_of_cleaving_the_perfect_crystal_J_m2": 7.01, "work_of_separation_to_those_faces_J_m2": 5.34}, "r²SCAN_form": {"about": "A bond joins atoms within 3.24 Å. An atom is disturbed if its nearest shells, of twelve or more atoms, lie, as a root mean square, over a tenth of the shortest bond from their places in either grain. A hole's radius is the distance from its middle to the nearest nucleus. Counts are for one boundary.", "excess_volume_A3_per_A2": 0.21, "repeat_in_coincidence_cells": 1, "repeat's_area_A2": 50.2, "the_boundary's_plane_is": "no mirror or glide plane", "disturbed_atoms_per_nm2": 19.9, "net_bonds_missing_per_nm2": 6.0, "bonds_cut_in_separation_per_nm2": 55.7, "shortest_distances_A": {"bicrystal": {"Ru–Ru": 2.37}, "bulk": {"Ru–Ru": 2.64}}, "roomiest_hole's_radius_A": {"bicrystal": 2.03, "bulk": 1.89}}, "r²SCAN_sites": {"about": "The 12 most disturbed of the boundary's unlike sites, and then the bulk's.", "columns": ["element", "height_over_the_boundary_A", "in_each_repeat", "bonds", "shortest_bond_A", "mean_bond_A", "voronoi_volume_A3", "bader_charge_e"], "rows": [["Ru", -0.44, 1, 11, 2.37, 2.7, 14.1, -0.02], ["Ru", 0.77, 1, 11, 2.52, 2.61, 13.0, -0.02], ["Ru", 1.22, 1, 13, 2.58, 2.87, 16.4, 0.0], ["Ru", -0.77, 1, 11, 2.37, 2.79, 15.3, -0.03], ["Ru", 1.99, 1, 11, 2.43, 2.63, 13.3, 0.0], ["Ru", -1.75, 1, 11, 2.52, 2.62, 13.3, -0.01], ["Ru", -2.47, 1, 11, 2.6, 2.73, 15.1, 0.01], ["Ru", -0.62, 1, 12, 2.57, 2.76, 14.7, -0.02], ["Ru", 0.85, 1, 12, 2.67, 2.74, 14.6, -0.02], ["Ru", 2.61, 1, 11, 2.58, 2.69, 14.3, 0.0], ["Ru", -2.96, 1, 12, 2.51, 2.67, 13.2, 0.0], ["Ru", 0.79, 1, 12, 2.59, 2.65, 13.1, 0.0], ["Ru", "bulk", null, 12, 2.64, 2.67, 13.5, 0.0]]}, "r²SCAN_other_forms": [{"repeat_in_coincidence_cells": 2, "boundary_energy_J_m2": 1.655, "excess_volume_A3_per_A2": 0.23}, {"repeat_in_coincidence_cells": 2, "boundary_energy_J_m2": 1.724, "excess_volume_A3_per_A2": 0.24}], "r²SCAN_structure": {"about": "The relaxed bicrystal, in Cartesian Å. One boundary lies at z = 13.38, and the other at about 0.", "cell": [[4.262, 0.0, 0.0], [0.0, 11.787, 0.0], [0.0, 0.0, 26.751]], "atoms": ["Ru 1.07 3.42 0.77", "Ru 3.20 4.96 0.79", "Ru 1.07 8.08 0.83", "Ru 3.20 9.69 0.85", "Ru 1.07 0.88 1.22", "Ru 3.20 2.50 1.99", "Ru 1.07 5.63 2.14", "Ru 3.20 7.20 2.18", "Ru 1.07 10.27 2.41", "Ru 3.20 11.78 2.61", "Ru 1.07 3.18 3.33", "Ru 3.20 4.71 3.41", "Ru 1.07 7.84 3.60", "Ru 3.20 9.38 3.71", "Ru 1.07 0.66 4.09", "Ru 3.20 2.21 4.51", "Ru 1.07 5.35 4.79", "Ru 3.20 6.92 4.89", "Ru 1.07 10.00 5.15", "Ru 3.20 11.54 5.38", "Ru 1.07 2.84 5.92", "Ru 3.20 4.39 6.05", "Ru 1.07 7.55 6.29", "Ru 3.20 9.10 6.42", "Ru 1.07 0.38 6.89", "Ru 3.20 1.91 7.16", "Ru 1.07 5.01 7.45", "Ru 3.20 6.58 7.55", "Ru 1.07 9.72 7.85", "Ru 3.20 11.27 8.20", "Ru 1.07 2.54 8.60", "Ru 3.20 4.08 8.72", "Ru 1.07 7.23 8.94", "Ru 3.20 8.77 9.05", "Ru 1.07 0.12 9.67", "Ru 3.20 1.64 9.89", "Ru 1.07 4.72 10.13", "Ru 3.20 6.28 10.21", "Ru 1.07 9.39 10.42", "Ru 3.20 10.96 10.91", "Ru 1.07 2.25 11.38", "Ru 3.20 3.80 11.46", "Ru 1.07 6.94 11.58", "Ru 3.20 8.47 11.63", "Ru 1.07 11.70 12.61", "Ru 3.20 1.34 12.76", "Ru 1.07 4.50 12.85", "Ru 3.20 6.06 12.86", "Ru 1.07 9.35 12.93", "Ru 3.20 8.37 14.14", "Ru 1.07 6.83 14.17", "Ru 3.20 3.71 14.20", "Ru 1.07 2.09 14.23", "Ru 3.20 10.91 14.59", "Ru 1.07 9.29 15.36", "Ru 3.20 6.16 15.51", "Ru 1.07 4.59 15.56", "Ru 3.20 1.51 15.78", "Ru 1.07 0.01 15.98", "Ru 3.20 8.60 16.71", "Ru 1.07 7.07 16.78", "Ru 3.20 3.94 16.97", "Ru 1.07 2.41 17.09", "Ru 3.20 11.13 17.46", "Ru 1.07 9.57 17.89", "Ru 3.20 6.44 18.17", "Ru 1.07 4.87 18.27", "Ru 3.20 1.78 18.53", "Ru 1.07 0.25 18.75", "Ru 3.20 8.95 19.29", "Ru 1.07 7.40 19.42", "Ru 3.20 4.23 19.67", "Ru 1.07 2.69 19.80", "Ru 3.20 11.41 20.26", "Ru 1.07 9.87 20.53", "Ru 3.20 6.77 20.82", "Ru 1.07 5.20 20.92", "Ru 3.20 2.07 21.23", "Ru 1.07 0.52 21.57", "Ru 3.20 9.25 21.97", "Ru 1.07 7.71 22.09", "Ru 3.20 4.56 22.32", "Ru 1.07 3.02 22.43", "Ru 3.20 11.67 23.05", "Ru 1.07 10.15 23.26", "Ru 3.20 7.07 23.51", "Ru 1.07 5.50 23.59", "Ru 3.20 2.40 23.79", "Ru 1.07 0.83 24.29", "Ru 3.20 9.54 24.76", "Ru 1.07 7.99 24.84", "Ru 3.20 4.85 24.95", "Ru 1.07 3.32 25.00", "Ru 3.20 0.09 25.98", "Ru 1.07 10.45 26.13", "Ru 3.20 7.29 26.22", "Ru 1.07 5.73 26.24", "Ru 3.20 2.44 26.31"]}, "notes_on_the_results": {"doubts": ["Few or none of the search's random starts led straight to this form, so a lower one may well exist.", "With all its atoms free, the cleaved cell's thin grains or its second boundary changed, and r²SCAN's work of separation was 3.87 J/m². So the half of it around that boundary was held, which can leave the work a few per cent high.", "On the final mesh the cleaved cell has a force of 0.5 eV/Å left, counting its held atoms.", "In r²SCAN, PBEsol and RPBE the cleaved cell is spin-polarised."]}, "run_times": ["search for the boundary's low forms, on the learned potential NEP89 (in LAMMPS) and the learned potential PET-MAD, 4 runs: 928 to 1,476 s each on 16 vCPUs (AMD EPYC).", "r²SCAN relaxation of the bulk, in our DFT code (2 atoms): 21 s on 16 vCPUs (AMD EPYC).", "r²SCAN relaxation of one form of the boundary, with single points of it and of the perfect crystal, in our DFT code, 3 runs (88 to 98 atoms): 381 to 630 s each on 16 vCPUs (AMD EPYC).", "r²SCAN relaxation of one form of the boundary, with single points of it and of the perfect crystal, in our DFT code, 2 runs (176 to 182 atoms): 602 to 924 s each on 32 vCPUs (AMD EPYC).", "r²SCAN single points of the bicrystal and the perfect crystal, in our DFT code, in which at least one calculation stopped for want of memory: 1,842 s on 16 vCPUs (AMD EPYC).", "r²SCAN single points of the bicrystal and the perfect crystal, in our DFT code, 2 runs (98 to 176 atoms): 973 to 1,477 s each on 32 vCPUs (AMD EPYC, Intel Xeon).", "search for the weakest cut, on the learned potential PET-MAD, 2 runs (98 atoms): 123 to 128 s each on 16 vCPUs (AMD EPYC).", "r²SCAN relaxation and single point of the cleaved cell, in our DFT code, 4 runs (98 atoms): 6,821 to 14,190 s each on 32 vCPUs (Intel Xeon).", "PBEsol relaxation of the bulk, in our DFT code (2 atoms): 17 s on 16 vCPUs (AMD EPYC).", "PBEsol single points of the bicrystal and the perfect crystal, in our DFT code (98 atoms): 1,398 s on 16 vCPUs (Intel Xeon).", "PBEsol single point of the cleaved cell, in our DFT code (98 atoms): 1,506 s on 32 vCPUs (AMD EPYC).", "RPBE relaxation of the bulk, in our DFT code (2 atoms): 17 s on 16 vCPUs (AMD EPYC).", "RPBE single points of the bicrystal and the perfect crystal, in our DFT code, in which at least one calculation stopped for want of memory: 988 s on 16 vCPUs (Intel Xeon).", "RPBE single points of the bicrystal and the perfect crystal, in our DFT code (98 atoms): 809 s on 32 vCPUs (Intel Xeon).", "RPBE single point of the cleaved cell, in our DFT code (98 atoms): 891 s on 32 vCPUs (AMD EPYC).", "r²SCAN single points of the bicrystal and the perfect crystal, in our DFT code, in which at least one calculation stopped for want of memory: 1,960 s on 32 vCPUs (AMD EPYC).", "r²SCAN single points of the bicrystal and the perfect crystal, in our DFT code (182 atoms): 127 s on one H100.", "search for the perfect crystal's weakest flat cut, on the learned potential PET-MAD (54 atoms): 38 s on 8 vCPUs (AMD EPYC).", "r²SCAN relaxation and single point of the cleaved cell, in our DFT code (54 atoms): 3,792 s on 16 vCPUs (Intel Xeon)."]}